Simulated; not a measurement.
{"formula": "Bi3Mn4O12(NO3)", "space_group": "P312", "property": "altermagnetism and spin splitting", "method": {"name": "r²SCAN+U+rVV10 (U = 1.7 eV on Mn)", "program": "dft", "known_error": "Its classing of a given order agreed with a second analysis for all 137 antiferromagnets in our tests, so it is as sure as the calculated order and structure."}, "notes": ["In the calculated order, spins are opposed in 1/3 of the Mn1–Mn2 pairs at 2.86 Å. An element's sites are numbered as they come in the structure. The real crystal's pattern can be another.", "The values leave out spin–orbit coupling.", "The remaining notes are on the crystal's structure and ground state.", "In our tests on oxides, the gap in r²SCAN with a U missed measured ones by 0.5 eV on average, and was about as often too wide as too narrow.", "With spin–orbit coupling a gap in r²SCAN+U+rVV10 is usually too narrow, so it needn't be nearer the real one than the gap without.", "r²SCAN+U+rVV10 can choose the wrong magnetic order, or give one to a crystal that really has none."], "caution": "The crystal's structure or ground state is in some doubt; see the notes after the results.", "structure": {"cell": {"a": 4.961, "c": 13.038}, "sites": [["Bi", "1a", 0, 0, 0], ["Bi", "2g", 0, 0, 0.3565], ["Mn", "2h", "1/3", "2/3", 0.1862], ["Mn", "2i", "2/3", "1/3", 0.1866], ["N", "1d", "1/3", "2/3", 0.5], ["O", "3k", 0.4793, 0.5207, 0.5], ["O", "6l", 0.0008, 0.3634, 0.7297], ["O", "6l", 0.3762, 0.0003, 0.1093]], "relaxed_in": "r²SCAN+U+rVV10 (U = 1.7 eV on Mn)", "starting_structure": "a calculated one from the Materials Project"}, "values": {"is_altermagnet": false, "largest_spin_moment_within_a_sphere_μB": 2.55, "best_other_order_less_best_altermagnet_meV_per_magnetic_atom": -2.4}, "measured": ["Measured on Bi3Mn4O12(NO3) (phase not stated): ordered moment 1.8 μB (for Mn, 3 K, field-induced antiferromagnetic order at 10 T; no long-range order in zero field, neutron powder diffraction)."], "ground_state": {"method": "r²SCAN+U+rVV10", "program": "dft", "energy_above_hull_meV_per_atom": 0, "magnetic_order": "antiferromagnetic"}, "notes_on_the_results": {"notes": ["It isn't an altermagnet, since a translation takes one spin's atoms to the other's, which makes the two spins' bands the same at every k-point. Of the orders that were searched, the best altermagnet lies 2.4 meV per Mn higher. That compares the best order of each sort on the structure and k-points of the search's rougher runs, and so leaves out what each gains by relaxing.", "The remaining notes are on the crystal's structure and ground state.", "The crystal's relaxation began in space group P3 with 23 atoms in the primitive cell, and ended within 0.03 Å of the higher symmetry of space group P312.", "The ground state's band edges weren't searched for again with spin–orbit coupling, so its gap with that may be too wide."]}}